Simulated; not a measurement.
{"material": "TiGe₂ on CdSe(000-1)", "family": "semiconductors under one contact", "design": {"semiconductor": "CdSe", "face": "(000-1)", "contact": "TiGe2"}, "name": "TiGe₂ on CdSe(000-1)", "semiconductor": "CdSe", "semiconductor_face": "(000-1)", "contact": "TiGe2", "contact_structure": "C54", "contact_space_group": "Fddd", "spin": "none, so any magnetic order is left out", "terminating_element": null, "segregated_element": null, "method": "Periodic cells of alternating semiconductor and contact, each with two interfaces and its own orientation of the contact, which takes the strain. The learned potential PET-MAD chose each cell's endings and arrangement. Our DFT code then relaxed all but the semiconductor's middle in r²SCAN (PAW, 480 eV). A barrier joins r²SCAN's Fermi level to the bulk's HSE06 band edges through the electrostatic potential in that middle, with spin–orbit coupling in the valence edge. It is the named face's, and the interface energy is the mean of that face's and the opposite one's. The interface energy is against the bulk semiconductor and the strained contact, whose strain energy is the learned potential's, at the chemical potentials given, which are in the middle of any range that is left free, and against the pure element for any added atoms. That with no reservoir has each cell at the potentials that favour it least, of those that the two crystals allow. A relaxation has settled once its forces are under 0.12 eV/Å and the next step promises under 0.03 eV, or once they are under 0.35 eV/Å and two steps have gained under 0.03 eV.", "check_against_measurements": {"summary": "The calculated electron barriers were compared with 84 published values, for cleanly laid metals and a few silicides on 16 semiconductors, and their difference between two semiconductors under one contact was 0.42 eV off (root mean square), or 0.38 eV without two partly finished cases. Diamond, SiC, GaN and ZnO were then set aside, as their barriers had been 0.6 to 1.2 eV off in separate checks of changing the contact, and on the other eleven it was 0.30 eV off, against 0.58 eV for predicting none, with barriers that were 0.16 eV too low on average, and nearly 0.4 eV on ZnS, ZnTe and CdTe. The difference between two contacts on one III–V crystal was worse than predicting none, and so was that between two nitrides or other such compounds on Si or Ge. On Ge, counting a later comparison, six of the seven contacts that were calculated under 0.35 eV measure 0.49 to 0.60. The ordered alloys, InAs, GaSb, AlSb, AlP, BP, BAs, BeTe, CdSe, the polar faces of CdS, compound contacts on any of these but Si and Ge, hole barriers, interface energies and the effect of changing the face are unchecked.", "properties": {"electron barrier": {"bar": "missed, with an error in a change of 0.42 eV, against a bar of 0.40 and 1.50 for predicting no change, once two partly finished cases are counted", "least_change_taken_as_resolved": "0.45 eV"}}, "failed": {"a barrier's change between two contacts on one III–V crystal": "an error in a change of 0.22 eV, against a bar of 0.40 and 0.17 for predicting no change", "a barrier's change between two nitrides or other such compounds on Si or Ge": "an error in a change of 0.36 eV, against a bar of 0.40 and 0.26 for predicting no change"}}, "notes": ["on this polar face the barrier is rough, as the potential's slope in the semiconductor's middle is followed in a straight line to the face", "every interface is clean and at 0 K; the search lets the outer 3 to 4 Å of each crystal mix, which for a reactive metal can take up most or all of the contact, as that may be only 11 Å thick", "the search is short and can miss the lowest arrangement, and the barriers have no image lowering or band bending", "the k-mesh is shifted to leave out the zone's centre, so states at a band's very edge aren't sampled; a negative barrier means that the Fermi level lies in the band, and its size is rough", "VASP supplied the band edges' small steps from the k-mesh to the true extrema, and the spin–orbit shift", "the search could add or remove outer atoms, so the element that meets the contact needn't be the one that usually ends this face"], "caution": "Some of these results are doubtful; see the notes after them.", "electron_barrier_eV": 0.31, "hole_barrier_eV": 1.1, "hse06_band_gap_eV": 1.41, "interface_energy_J_per_m2": 0.55, "interface_energy_with_no_reservoir_J_per_m2": 1.36, "values_are": "means over the cells", "cells_without_a_result": 0, "barrier_standard_error_eV": 0.1, "barrier_standard_error_is": "from the 0.14 eV by which such a contact's cells usually scatter", "chemical_potentials_against_the_elements_eV": {"Cd": -0.76, "Se": -0.76, "Ti": -0.6, "Ge": -0.3}, "cells": [{"contact_face": "(010)", "contact_strains_percent": [-0.4, -0.6], "area_angstrom2": 65.4, "formula": "Cd27Ge42Se33Ti26", "electron_barrier_eV": 0.4, "hole_barrier_eV": 1.02, "interface_energy_J_per_m2": 0.43, "rough_electron_barrier_at_the_opposite_face_eV": -0.11, "depth_of_the_deepest_atom_whose_bonding_differs_from_the_bulks_angstrom": 3.6, "k_mesh": [4, 4, 1], "largest_force_eV_per_angstrom": 0.054, "relaxation_settled": true, "thickest_mixed_layer_angstrom": 1.1, "contact_atoms": 68, "contact_atoms_over_3.6_angstrom_from_the_semiconductors": 48, "structure_from_the_learned_potential": {"lattice_angstrom": [[8.692, 0.0, 0.0], [4.346, 7.528, 0.0], [-3.584, 0.108, 43.141]], "species": ["Ge", "Ge", "Ge", "Ti", "Ti", "Ti", "Ge", "Ge", "Ge", "Ge", "Ge", "Ti", "Se", "Ti", "Ge", "Ti", "Ti", "Se", "Se", "Se", "Se", "Cd", "Cd", "Cd", "Cd", "Se", "Se", "Se", "Se", "Cd", "Cd", "Cd", "Cd", "Se", "Se", "Se", "Se", "Cd", "Cd", "Cd", "Cd", "Se", "Se", "Se", "Se", "Cd", "Cd", "Cd", "Cd", "Se", "Se", "Se", "Se", "Cd", "Cd", "Cd", "Cd", "Se", "Se", "Se", "Se", "Cd", "Cd", "Cd", "Cd", "Se", "Se", "Se", "Se", "Se", "Cd", "Cd", "Se", "Se", "Cd", "Ti", "Se", "Ti", "Ti", "Ti", "Ge", "Ge", "Ge", "Ge", "Ge", "Ge", "Ti", "Ti", "Ti", "Ge", "Ge", "Ge", "Ge", "Ge", "Ge", "Ti", "Ti", "Ti", "Ge", "Ge", "Ge", "Ge", "Ge", "Ge", "Ti", "Ti", "Ti", "Ge", "Ge", "Ge", "Ge", "Ge", "Ge", "Ti", "Ti", "Ti", "Ge", "Ge", "Ge", "Ge", "Ge", "Ge", "Ti", "Ti", "Ti", "Ge", "Ge", "Ge"], "cartesian_positions_angstrom": [[11.706, 6.813, -17.088], [2.953, 1.662, -16.716], [7.27, 4.048, -16.757], [9.522, 3.023, -16.19], [5.178, 0.414, -16.158], [5.109, 5.42, -16.141], [7.371, 6.711, -15.534], [2.977, 4.087, -15.386], [5.235, 2.745, -14.8], [9.473, 5.467, -14.66], [11.704, 6.87, -14.599], [7.288, 4.204, -14.015], [8.816, 2.09, -13.985], [2.816, 1.688, -13.802], [5.905, 6.757, -13.625], [4.259, 4.791, -13.114], [6.377, 1.202, -12.948], [4.259, 0.369, -12.089], [2.52, 3.461, -11.996], [6.27, 3.566, -11.805], [12.042, 6.931, -11.659], [4.316, 0.099, -9.396], [2.223, 3.708, -9.334], [-0.092, -0.042, -9.22], [6.622, 3.829, -9.116], [6.471, 1.296, -8.402], [8.806, 5.11, -8.489], [2.1, 1.211, -8.452], [4.36, 4.974, -8.398], [6.519, 1.255, -5.757], [8.692, 5.018, -5.757], [2.173, 1.255, -5.757], [4.346, 5.018, -5.757], [0.0, 0.0, -4.877], [2.173, 3.764, -4.877], [4.346, 0.0, -4.877], [6.519, 3.764, -4.877], [0.0, 0.0, -2.212], [2.173, 3.764, -2.212], [4.346, 0.0, -2.212], [6.519, 3.764, -2.212], [6.519, 1.255, -1.332], [8.692, 5.018, -1.332], [2.173, 1.255, -1.332], [4.346, 5.018, -1.332], [6.519, 1.255, 1.332], [8.692, 5.018, 1.332], [2.173, 1.255, 1.332], [4.346, 5.018, 1.332], [0.0, 0.0, 2.212], [2.173, 3.764, 2.212], [4.346, 0.0, 2.212], [6.519, 3.764, 2.212], [0.0, 0.0, 4.877], [2.173, 3.764, 4.877], [4.346, 0.0, 4.877], [6.519, 3.764, 4.877], [6.519, 1.255, 5.757], [8.692, 5.018, 5.757], [2.173, 1.255, 5.757], [4.346, 5.018, 5.757], [6.465, 1.145, 8.404], [8.651, 4.853, 8.44], [2.171, 1.368, 8.404], [4.528, 5.27, 8.38], [8.722, 0.202, 9.296], [2.362, 3.929, 9.237], [8.562, 7.402, 9.303], [6.431, 3.62, 9.385], [5.46, 5.936, 11.802], [11.4, 4.54, 11.783], [8.018, 6.889, 11.819], [10.975, 7.268, 12.02], [9.05, 2.921, 12.017], [6.297, 3.19, 12.083], [8.822, 0.562, 12.811], [3.729, 1.821, 13.072], [10.36, 2.962, 14.136], [5.802, 0.653, 14.141], [5.94, 5.595, 14.173], [3.634, 4.566, 14.56], [8.185, 6.571, 14.64], [8.043, 1.844, 14.939], [5.926, 3.187, 15.062], [1.573, 0.464, 15.162], [10.261, 5.553, 15.509], [3.741, 1.82, 15.938], [12.414, 6.842, 16.201], [8.114, 4.28, 16.243], [5.868, 0.621, 16.903], [10.312, 3.002, 16.917], [5.911, 5.552, 16.941], [8.08, 1.805, 17.606], [3.752, 4.285, 17.598], [8.086, 6.844, 17.627], [5.918, 3.073, 18.36], [10.263, 5.57, 18.3], [1.566, 0.538, 18.31], [8.101, 4.321, 19.049], [12.427, 6.814, 19.024], [3.742, 1.802, 19.044], [10.26, 3.052, 19.811], [5.916, 5.568, 19.81], [5.923, 0.55, 19.817], [3.747, 4.309, 20.505], [8.093, 6.823, 20.505], [8.09, 1.806, 20.505], [10.267, 5.56, 21.186], [1.566, 0.543, 21.203], [5.92, 3.063, 21.22], [8.101, 4.306, 21.978], [12.423, 6.821, 21.973], [3.745, 1.804, 21.948], [5.912, 5.568, 22.667], [5.924, 0.566, 22.707], [10.264, 3.049, 22.698], [8.103, 6.802, 23.32], [8.1, 1.804, 23.384], [3.74, 4.321, 23.378], [10.276, 5.546, 24.176], [1.55, 0.518, 24.117], [5.945, 3.092, 24.115], [12.416, 6.812, 24.85], [3.749, 1.801, 24.74], [8.117, 4.334, 24.926], [5.934, 0.636, 25.589], [10.265, 2.97, 25.628], [5.877, 5.548, 25.646]]}, "structure_relaxed_in_r2scan": {"lattice_angstrom": [[8.692, 0.0, 0.0], [4.346, 7.528, 0.0], [-3.575, 0.111, 43.162]], "species": ["Ge", "Ge", "Ge", "Ti", "Ti", "Ti", "Ge", "Ge", "Ge", "Ge", "Ge", "Ti", "Se", "Ti", "Ge", "Ti", "Ti", "Se", "Se", "Se", "Se", "Cd", "Cd", "Cd", "Cd", "Se", "Se", "Se", "Se", "Cd", "Cd", "Cd", "Cd", "Se", "Se", "Se", "Se", "Cd", "Cd", "Cd", "Cd", "Se", "Se", "Se", "Se", "Cd", "Cd", "Cd", "Cd", "Se", "Se", "Se", "Se", "Cd", "Cd", "Cd", "Cd", "Se", "Se", "Se", "Se", "Cd", "Cd", "Cd", "Cd", "Se", "Se", "Se", "Se", "Se", "Cd", "Cd", "Se", "Se", "Cd", "Ti", "Se", "Ti", "Ti", "Ti", "Ge", "Ge", "Ge", "Ge", "Ge", "Ge", "Ti", "Ti", "Ti", "Ge", "Ge", "Ge", "Ge", "Ge", "Ge", "Ti", "Ti", "Ti", "Ge", "Ge", "Ge", "Ge", "Ge", "Ge", "Ti", "Ti", "Ti", "Ge", "Ge", "Ge", "Ge", "Ge", "Ge", "Ti", "Ti", "Ti", "Ge", "Ge", "Ge", "Ge", "Ge", "Ge", "Ti", "Ti", "Ti", "Ge", "Ge", "Ge"], "cartesian_positions_angstrom": [[11.708, 6.822, -17.047], [2.947, 1.668, -16.776], [7.282, 4.066, -16.768], [9.518, 3.008, -16.188], [5.17, 0.405, -16.16], [5.101, 5.422, -16.142], [7.324, 6.752, -15.568], [2.956, 4.091, -15.404], [5.186, 2.678, -14.745], [9.419, 5.444, -14.701], [11.613, 6.83, -14.569], [7.296, 4.114, -13.989], [8.81, 2.008, -14.035], [2.802, 1.679, -13.795], [5.876, 6.722, -13.638], [4.238, 4.738, -13.155], [6.38, 1.164, -12.903], [4.231, 0.274, -12.107], [2.464, 3.478, -12.025], [6.277, 3.569, -11.783], [12.09, 6.947, -11.626], [4.361, 0.115, -9.427], [2.266, 3.746, -9.368], [-0.028, 0.019, -9.23], [6.649, 3.857, -9.091], [6.499, 1.32, -8.391], [8.845, 5.129, -8.476], [2.158, 1.251, -8.446], [4.388, 5.013, -8.391], [6.519, 1.255, -5.757], [8.692, 5.018, -5.757], [2.173, 1.255, -5.757], [4.346, 5.018, -5.757], [0.0, 0.0, -4.877], [2.173, 3.764, -4.877], [4.346, 0.0, -4.877], [6.519, 3.764, -4.877], [0.0, 0.0, -2.212], [2.173, 3.764, -2.212], [4.346, 0.0, -2.212], [6.519, 3.764, -2.212], [6.519, 1.255, -1.332], [8.692, 5.018, -1.332], [2.173, 1.255, -1.332], [4.346, 5.018, -1.332], [6.519, 1.255, 1.332], [8.692, 5.018, 1.332], [2.173, 1.255, 1.332], [4.346, 5.018, 1.332], [0.0, 0.0, 2.212], [2.173, 3.764, 2.212], [4.346, 0.0, 2.212], [6.519, 3.764, 2.212], [0.0, 0.0, 4.877], [2.173, 3.764, 4.877], [4.346, 0.0, 4.877], [6.519, 3.764, 4.877], [6.519, 1.255, 5.757], [8.692, 5.018, 5.757], [2.173, 1.255, 5.757], [4.346, 5.018, 5.757], [6.469, 1.164, 8.41], [8.656, 4.877, 8.447], [2.168, 1.388, 8.421], [4.526, 5.275, 8.389], [8.723, 0.204, 9.291], [2.367, 3.951, 9.255], [8.58, 7.434, 9.268], [6.442, 3.646, 9.357], [5.636, 6.021, 11.812], [11.419, 4.503, 11.831], [8.147, 6.942, 11.838], [10.986, 7.237, 12.013], [9.045, 2.876, 11.999], [6.278, 3.178, 12.093], [8.811, 0.533, 12.842], [3.726, 1.822, 13.13], [10.336, 2.939, 14.165], [5.767, 0.608, 14.149], [5.898, 5.591, 14.195], [3.609, 4.569, 14.56], [8.16, 6.547, 14.706], [8.026, 1.821, 14.942], [5.896, 3.169, 15.19], [1.566, 0.456, 15.243], [10.248, 5.532, 15.565], [3.73, 1.831, 15.928], [12.399, 6.847, 16.176], [8.096, 4.257, 16.24], [5.858, 0.595, 16.924], [10.297, 2.997, 16.939], [5.892, 5.542, 16.953], [8.074, 1.801, 17.603], [3.735, 4.3, 17.618], [8.067, 6.819, 17.62], [5.909, 3.066, 18.366], [10.248, 5.56, 18.346], [1.559, 0.537, 18.35], [8.083, 4.311, 19.077], [12.421, 6.822, 19.028], [3.732, 1.796, 19.035], [10.248, 3.054, 19.808], [5.906, 5.57, 19.814], [5.912, 0.55, 19.81], [3.737, 4.304, 20.505], [8.078, 6.819, 20.505], [8.082, 1.8, 20.527], [10.256, 5.562, 21.209], [1.562, 0.544, 21.23], [5.909, 3.063, 21.227], [8.091, 4.3, 21.983], [12.416, 6.826, 21.974], [3.743, 1.804, 21.935], [5.906, 5.573, 22.673], [5.911, 0.56, 22.718], [10.265, 3.045, 22.69], [8.092, 6.805, 23.346], [8.09, 1.806, 23.407], [3.731, 4.318, 23.385], [10.265, 5.546, 24.168], [1.552, 0.53, 24.106], [5.931, 3.098, 24.104], [12.411, 6.813, 24.838], [3.74, 1.805, 24.753], [8.113, 4.32, 24.923], [5.921, 0.624, 25.588], [10.274, 2.988, 25.656], [5.883, 5.561, 25.639]]}}, {"contact_face": "(001)", "contact_strains_percent": [0.8, -0.4], "area_angstrom2": 65.4, "formula": "Cd28Ge36Se33Ti21", "electron_barrier_eV": 0.23, "hole_barrier_eV": 1.19, "interface_energy_J_per_m2": 0.66, "rough_electron_barrier_at_the_opposite_face_eV": -0.53, "depth_of_the_deepest_atom_whose_bonding_differs_from_the_bulks_angstrom": 3.7, "k_mesh": [4, 4, 1], "largest_force_eV_per_angstrom": 0.082, "relaxation_settled": true, "thickest_mixed_layer_angstrom": 0.0, "contact_atoms": 57, "contact_atoms_over_3.6_angstrom_from_the_semiconductors": 40, "structure_from_the_learned_potential": {"lattice_angstrom": [[8.692, 0.0, 0.0], [4.346, 7.528, 0.0], [-1.709, 3.62, 41.767]], "species": ["Ti", "Ge", "Ti", "Ge", "Ge", "Ge", "Ti", "Ge", "Ge", "Ge", "Ti", "Ti", "Ge", "Ti", "Se", "Se", "Se", "Se", "Cd", "Cd", "Cd", "Cd", "Se", "Se", "Se", "Se", "Cd", "Cd", "Cd", "Cd", "Se", "Se", "Se", "Se", "Cd", "Cd", "Cd", "Cd", "Se", "Se", "Se", "Se", "Cd", "Cd", "Cd", "Cd", "Se", "Se", "Se", "Se", "Cd", "Cd", "Cd", "Cd", "Se", "Se", "Se", "Se", "Cd", "Cd", "Cd", "Cd", "Se", "Se", "Se", "Se", "Cd", "Cd", "Cd", "Cd", "Se", "Se", "Se", "Se", "Se", "Ti", "Ti", "Ti", "Ge", "Ge", "Ge", "Ge", "Ti", "Ti", "Ti", "Ge", "Ge", "Ge", "Ge", "Ge", "Ge", "Ge", "Ge", "Ge", "Ti", "Ti", "Ti", "Ge", "Ge", "Ge", "Ge", "Ge", "Ge", "Ti", "Ti", "Ti", "Ge", "Ge", "Ge", "Ge", "Ge", "Ge", "Ti", "Ti", "Ti", "Ge", "Ge", "Ge"], "cartesian_positions_angstrom": [[4.301, 2.508, -15.452], [3.004, 4.882, -15.473], [8.72, 4.986, -15.448], [7.309, 2.473, -15.397], [10.073, 7.612, -15.375], [7.293, 7.403, -15.36], [4.381, 7.488, -15.273], [5.876, 5.02, -15.296], [1.527, 2.571, -15.246], [10.381, 5.841, -13.548], [4.265, 4.957, -13.25], [2.696, 1.316, -13.222], [5.734, 2.112, -13.235], [8.546, 2.568, -13.197], [0.456, 0.089, -12.659], [6.606, 4.209, -12.026], [2.12, 3.431, -11.962], [4.527, 0.284, -11.868], [6.547, 3.814, -9.411], [10.802, 3.728, -9.32], [8.739, 7.558, -9.24], [0.005, -0.043, -9.001], [6.56, 1.332, -8.452], [8.697, 5.045, -8.442], [2.187, 1.237, -8.422], [4.319, 4.95, -8.476], [6.519, 1.255, -5.757], [8.692, 5.018, -5.757], [2.173, 1.255, -5.757], [4.346, 5.018, -5.757], [0.0, 0.0, -4.877], [2.173, 3.764, -4.877], [4.346, 0.0, -4.877], [6.519, 3.764, -4.877], [0.0, 0.0, -2.212], [2.173, 3.764, -2.212], [4.346, 0.0, -2.212], [6.519, 3.764, -2.212], [6.519, 1.255, -1.332], [8.692, 5.018, -1.332], [2.173, 1.255, -1.332], [4.346, 5.018, -1.332], [6.519, 1.255, 1.332], [8.692, 5.018, 1.332], [2.173, 1.255, 1.332], [4.346, 5.018, 1.332], [0.0, 0.0, 2.212], [2.173, 3.764, 2.212], [4.346, 0.0, 2.212], [6.519, 3.764, 2.212], [0.0, 0.0, 4.877], [2.173, 3.764, 4.877], [4.346, 0.0, 4.877], [6.519, 3.764, 4.877], [6.519, 1.255, 5.757], [8.692, 5.018, 5.757], [2.173, 1.255, 5.757], [4.346, 5.018, 5.757], [6.534, 1.208, 8.396], [8.732, 5.015, 8.404], [2.129, 1.271, 8.419], [4.371, 5.015, 8.412], [6.561, 3.725, 9.22], [4.324, 0.008, 9.254], [13.022, 7.506, 9.36], [10.894, 3.781, 9.356], [6.65, 3.741, 11.835], [4.163, -0.008, 11.865], [13.011, 7.436, 12.029], [10.915, 3.848, 12.018], [6.47, 6.142, 12.818], [4.462, 2.538, 12.804], [8.801, 2.464, 12.896], [10.678, 6.37, 13.039], [2.645, 0.833, 15.212], [4.585, 2.433, 15.403], [9.345, 2.43, 15.47], [9.298, 7.102, 15.474], [7.017, 1.204, 15.487], [10.733, 4.716, 15.534], [8.017, 4.802, 15.56], [4.857, 4.994, 15.79], [6.954, 3.494, 17.578], [11.347, 6.237, 17.644], [2.663, 1.1, 17.729], [5.527, 1.078, 17.622], [8.51, 1.096, 17.651], [8.364, 6.116, 17.709], [9.975, 3.569, 17.721], [5.509, 6.368, 17.704], [4.035, 3.488, 17.721], [8.4, 3.625, 19.806], [4.096, 6.102, 19.848], [4.1, 1.105, 19.882], [6.983, 6.11, 19.887], [6.99, 1.098, 19.839], [2.657, 3.598, 19.912], [1.215, 1.096, 19.916], [5.562, 3.616, 19.822], [9.932, 6.085, 19.849], [7.748, 7.332, 22.023], [7.716, 2.339, 22.024], [3.373, 4.844, 22.062], [9.14, 4.85, 22.009], [4.81, 7.357, 22.043], [4.841, 2.361, 22.026], [1.915, 2.379, 22.063], [6.284, 4.862, 22.065], [10.639, 7.392, 22.048], [10.546, 4.853, 24.214], [6.282, 7.387, 24.178], [6.272, 2.429, 24.234], [9.16, 7.321, 24.176], [9.154, 2.334, 24.191], [4.82, 4.874, 24.207], [3.44, 2.317, 24.214], [7.75, 4.848, 24.306], [12.116, 7.362, 24.246]]}, "structure_relaxed_in_r2scan": {"lattice_angstrom": [[8.692, 0.0, 0.0], [4.346, 7.528, 0.0], [-1.708, 3.646, 41.79]], "species": ["Ti", "Ge", "Ti", "Ge", "Ge", "Ge", "Ti", "Ge", "Ge", "Ge", "Ti", "Ti", "Ge", "Ti", "Se", "Se", "Se", "Se", "Cd", "Cd", "Cd", "Cd", "Se", "Se", "Se", "Se", "Cd", "Cd", "Cd", "Cd", "Se", "Se", "Se", "Se", "Cd", "Cd", "Cd", "Cd", "Se", "Se", "Se", "Se", "Cd", "Cd", "Cd", "Cd", "Se", "Se", "Se", "Se", "Cd", "Cd", "Cd", "Cd", "Se", "Se", "Se", "Se", "Cd", "Cd", "Cd", "Cd", "Se", "Se", "Se", "Se", "Cd", "Cd", "Cd", "Cd", "Se", "Se", "Se", "Se", "Se", "Ti", "Ti", "Ti", "Ge", "Ge", "Ge", "Ge", "Ti", "Ti", "Ti", "Ge", "Ge", "Ge", "Ge", "Ge", "Ge", "Ge", "Ge", "Ge", "Ti", "Ti", "Ti", "Ge", "Ge", "Ge", "Ge", "Ge", "Ge", "Ti", "Ti", "Ti", "Ge", "Ge", "Ge", "Ge", "Ge", "Ge", "Ti", "Ti", "Ti", "Ge", "Ge", "Ge"], "cartesian_positions_angstrom": [[4.303, 2.522, -15.429], [2.95, 4.869, -15.444], [8.738, 4.954, -15.446], [7.318, 2.485, -15.411], [10.097, 7.615, -15.349], [7.292, 7.419, -15.341], [4.356, 7.477, -15.236], [5.829, 5.033, -15.307], [1.536, 2.528, -15.224], [10.442, 5.901, -13.536], [4.292, 4.922, -13.266], [2.751, 1.357, -13.194], [5.733, 2.092, -13.236], [8.521, 2.533, -13.19], [0.458, 0.09, -12.605], [6.615, 4.257, -12.046], [2.029, 3.431, -11.939], [4.487, 0.317, -11.799], [6.542, 3.81, -9.456], [10.807, 3.721, -9.318], [8.743, 7.552, -9.206], [0.006, -0.044, -9.126], [6.578, 1.329, -8.439], [8.688, 5.031, -8.415], [2.172, 1.224, -8.402], [4.321, 4.96, -8.468], [6.519, 1.255, -5.757], [8.692, 5.018, -5.757], [2.173, 1.255, -5.757], [4.346, 5.018, -5.757], [0.0, 0.0, -4.877], [2.173, 3.764, -4.877], [4.346, 0.0, -4.877], [6.519, 3.764, -4.877], [0.0, 0.0, -2.212], [2.173, 3.764, -2.212], [4.346, 0.0, -2.212], [6.519, 3.764, -2.212], [6.519, 1.255, -1.332], [8.692, 5.018, -1.332], [2.173, 1.255, -1.332], [4.346, 5.018, -1.332], [6.519, 1.255, 1.332], [8.692, 5.018, 1.332], [2.173, 1.255, 1.332], [4.346, 5.018, 1.332], [0.0, 0.0, 2.212], [2.173, 3.764, 2.212], [4.346, 0.0, 2.212], [6.519, 3.764, 2.212], [0.0, 0.0, 4.877], [2.173, 3.764, 4.877], [4.346, 0.0, 4.877], [6.519, 3.764, 4.877], [6.519, 1.255, 5.757], [8.692, 5.018, 5.757], [2.173, 1.255, 5.757], [4.346, 5.018, 5.757], [6.527, 1.207, 8.414], [8.724, 5.011, 8.425], [2.111, 1.269, 8.441], [4.363, 5.015, 8.433], [6.551, 3.722, 9.21], [4.316, 0.008, 9.228], [13.009, 7.504, 9.355], [10.887, 3.778, 9.342], [6.658, 3.716, 11.855], [4.143, -0.005, 11.868], [12.981, 7.409, 12.063], [10.922, 3.838, 12.036], [6.46, 6.131, 12.777], [4.458, 2.532, 12.785], [8.812, 2.446, 12.861], [10.647, 6.352, 13.023], [2.645, 0.804, 15.209], [4.604, 2.392, 15.407], [9.32, 2.408, 15.466], [9.318, 7.094, 15.512], [7.013, 1.168, 15.485], [10.792, 4.676, 15.467], [8.038, 4.793, 15.553], [4.898, 4.983, 15.748], [6.996, 3.493, 17.57], [11.31, 6.229, 17.587], [2.686, 1.11, 17.704], [5.52, 1.1, 17.622], [8.537, 1.107, 17.656], [8.374, 6.111, 17.713], [9.962, 3.577, 17.704], [5.49, 6.31, 17.699], [4.032, 3.498, 17.694], [8.436, 3.602, 19.821], [4.089, 6.094, 19.835], [4.102, 1.138, 19.877], [6.971, 6.114, 19.883], [7.007, 1.104, 19.835], [2.655, 3.623, 19.911], [1.212, 1.114, 19.899], [5.532, 3.65, 19.818], [9.9, 6.122, 19.843], [7.725, 7.374, 22.028], [7.691, 2.36, 22.04], [3.348, 4.886, 22.072], [9.14, 4.872, 22.019], [4.81, 7.376, 22.045], [4.832, 2.371, 22.039], [1.928, 2.362, 22.07], [6.293, 4.845, 22.067], [10.636, 7.375, 22.041], [10.559, 4.862, 24.244], [6.287, 7.37, 24.201], [6.25, 2.398, 24.276], [9.148, 7.339, 24.194], [9.148, 2.334, 24.205], [4.815, 4.873, 24.203], [3.414, 2.372, 24.25], [7.758, 4.869, 24.332], [12.103, 7.403, 24.252]]}}], "notes_on_the_results": {"notes": ["in cells 1 and 2 the two interfaces together are rich in the semiconductor's anions, as the search could choose among a face's endings and add atoms; a real contact with fewer to draw on could have another barrier", "the search could add or remove atoms at the chemical potentials given, as if from a reservoir, and the interface energy includes what that gained; had the two crystals been their only source, with pure elements left over, the same cells would give 1.36 J/m², or less if those elements reacted in turn", "the calculated gap is 0.2 to 0.4 eV narrower than the measured one"]}, "run_times": ["structure search with the learned potential PET-MAD, 2 runs (118 to 128 atoms): 497 to 537 s each on 16 vCPUs (AMD EPYC).", "r²SCAN relaxation in our DFT code, 2 runs (118 to 128 atoms): 145 to 276 s each on 16 vCPUs (AMD EPYC, Intel Xeon).", "r²SCAN single point in our DFT code (128 atoms): 1,843 s on 16 vCPUs (Intel Xeon).", "r²SCAN single point in our DFT code (118 atoms): 261 s on 16 vCPUs (AMD EPYC)."]}